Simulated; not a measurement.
{"formula": "Ra2MnF6", "space_group": "P-3m1", "property": "refractive index and optical absorption", "method": {"name": "r²SCAN+U by independent particles, moved to HSE06's gap, without excitons, local fields, phonons or spin–orbit coupling", "program": "dft", "known_error": "We have no test on magnets, and in our tests on 54 other crystals with direct gaps over 1.2 eV, it missed the refractive index measured below the gap by 3% on average."}, "notes": ["In a magnet one shift for all transitions is crude, and those within an ion's own shell, which colour many such crystals, are missing.", "The onsets share the error of HSE06's gap. We have no test on such salts of divalent manganese, and in our tests on ten ionic halides without moments, to which it gave 4 to 6 eV, HSE06 was 1.1 to 2.6 eV narrower than the measured band gap.", "The remaining notes are on the crystal's structure and ground state.", "Nearly all the compounds of Ra from which the hull is built are copies of like elements' compounds, so a missing competing phase is likelier than usual.", "In our tests on five chlorides and bromides, the gap in r²SCAN with a U was up to 1.5 eV too narrow. We have tested no fluoride, whose gap may be several eV too narrow.", "r²SCAN+U can choose the wrong magnetic order, or give one to a crystal that really has none."], "caution": "Some of these results are doubtful; see the notes after them.", "structure": {"cell": {"a": 6.025, "c": 4.596}, "sites": [["Ra", "2d", "1/3", "2/3", 0.2696], ["Mn", "1a", 0, 0, 0], ["F", "6i", 0.1742, 0.8258, 0.7656]], "relaxed_in": "r²SCAN+U (U = 1.7 eV on Mn)", "starting_structure": "a guess, made by putting other elements into another crystal's structure, with its cell estimated from like compounds, by learned potentials and a fit to DFT's volumes"}, "values": {"refractive_index_at_long_wavelengths": 1.6, "electronic_permittivity": 2.57, "refractive_index_at_589_nm": 1.61, "refractive_index_at_589_nm_by_polarisation": {"across c": 1.62, "along c": 1.61}, "birefringence_at_long_wavelengths": 0.006, "birefringence_at_589_nm": 0.006, "abbe_number": 83, "onset_of_direct_absorption_at_1_per_μm_eV": 6.48, "onset_above_band_gap_eV": 1.08, "onset_of_direct_absorption_at_10_per_μm_eV": 8.83, "direct_absorption_at_589_nm_per_μm": 0, "efficiency_of_an_ideal_solar_cell_0.5_μm_thick_by_direct_absorption_percent": 0.0}, "ground_state": {"method": "r²SCAN+U", "program": "dft", "energy_above_hull_meV_per_atom": 0, "magnetic_order": "antiferromagnetic", "kind_of_order_is_decided_in_this_method": false}, "notes_on_the_results": {"notes": ["Every transition is moved up by 0.93 eV, which makes the least direct gap 5.40 eV, as in HSE06. That is also its band gap.", "The transition across r²SCAN+U's least direct gap is forbidden or nearly so: its Kane energy 2|p|²/m is under 0.01 eV. The first transition at that point whose mean Kane energy is 1 eV or more lies 2.80 eV higher.", "Direct absorption that is under 1 per μm, but can still matter in a thick piece, begins at the least direct gap of 5.40 eV.", "Some polarisation reaches 1 per μm at 6.44 eV, but from 6.58 to 6.76 eV none does, and only at 6.87 eV do they all. By axis, it is first reached at 6.49 eV across c and 6.47 eV along c. In between, the strongest absorption falls back to 0.67 per μm, at 6.67 eV.", "Up to 12 eV, the mean ε₂, smoothed by 0.1 eV, has a peak of 3.2 at 11.2 eV.", "A weaker band lies below the main absorption, and the onset at 1 per μm may be either's.", "The remaining notes are on the crystal's structure and ground state.", "The magnetic order is undecided, since the lowest states are too close to rank with confidence.", "The gap depends on the order: in r²SCAN+U and on the same k-points, another state, with a net moment of 5.0 μB per formula unit, has a gap that is 0.18 eV narrower."]}, "run_times": {"this_property": ["HSE06 single point with band energies (18 atoms, 18 k-points, bands at 4 k-points, spin-polarised): 42 s on 32 vCPUs (Intel Xeon).", "r²SCAN+U single point with independent-particle optics, 2 runs (18 atoms, 144 k-points, spin-polarised): 51 s (1 k-point for the optics, 64 empty bands) and 27 min (90 empty bands, k·p interpolation between the k-points) on 16 vCPUs.", "Together these used 7.9 vCPU-hours."]}}